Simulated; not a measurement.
{"formula": "Tl2Ca2O5", "space_group": "Cmc2_1", "property": "Bader charges", "method": {"name": "r²SCAN, with Bader's analysis of the density", "program": "our DFT code", "known_error": "In our tests on over 100 crystals, our DFT code's and VASP's mean charges of an element differed by 0.01 e in the median, and by about 0.3 e at most, in perchlorates, where our DFT code's match a calculation with all the electrons."}, "notes": ["Sites are numbered by element in the order of the structure's list, and are given only where an element's atoms differ by 0.05 e or more.", "A Bader charge is not an oxidation state: in a salt it's usually smaller, and in an alloy it also counts how the atoms share the space.", "Our own script averages the atoms' charges, and gives any maximum of the density on a bond between two like atoms of a non-metal or metalloid to those atoms.", "The values leave out spin–orbit coupling.", "The remaining notes are on the crystal's structure and ground state.", "The gap in r²SCAN is typically 20 to 30% too narrow, by our tests."], "values": {"mean_charges_e": {"Tl": 1.49, "Ca": 1.59, "O": -1.23}, "charges_of_unlike_sites_e": {"O1": -1.27, "O2": -1.16, "O3": -1.27, "O4": -1.22, "O5": -1.24}, "mean_basin_volumes_Å3": {"Tl": 16.0, "Ca": 11.9, "O": 14.3}}, "structure": {"cell": {"a": 3.365, "b": 11.243, "c": 13.436}, "sites": [["Tl", "4a", 0, 0.0117, 0], ["Tl", "4a", 0, 0.2613, 0.3827], ["Ca", "4a", 0, 0.284, 0.1085], ["Ca", "4a", 0, 0.4701, 0.757], ["O", "4a", 0, 0.0709, 0.6417], ["O", "4a", 0, 0.0905, 0.8539], ["O", "4a", 0, 0.171, 0.2466], ["O", "4a", 0, 0.338, 0.5341], ["O", "4a", 0, 0.3753, 0.9414]], "relaxed_in": "r²SCAN", "starting_structure": "a calculated one from the Materials Project"}, "ground_state": {"method": "r²SCAN", "program": "our DFT code", "energy_above_hull_meV_per_atom": 0, "magnetic_order": "none"}, "run_times": {"this_property": ["Our DFT code, r²SCAN single point with Bader charges (18 atoms, 225 k-points): 10 s on 16 vCPUs (Intel Xeon)."]}}